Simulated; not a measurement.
{"formula": "Na3OCl", "space_group": "Pm-3m", "property": "point defect", "of": {"defect": "Se on Cl's site"}, "method": {"name": "HSE06 supercell at one k-point, with the atoms held where r²SCAN left them after a search in PBEsol, and corrected for its size", "program": "VASP 6.6.1, with our DFT code for the band gap and the permittivities, and pydefect 0.10.1 for the correction", "known_error": "Only two deep acceptors' levels were checked, which were 0.06 and 0.13 eV deeper than measured; it binds localised holes less deeply than our study in r²SCAN, by up to 2 eV in the widest gaps."}, "notes": ["Charges from +1 to −1 were calculated, in a supercell of 50 atoms whose images lie 10.0 Å apart. There, at one mean-value k-point, away from Γ, VASP relaxed nine defect structures with PBEsol, and then, with r²SCAN, the best at each charge that the defect held. A relaxation stops, often at its first step in the second functional, once it is predicted to gain under 4 meV more in the first or 8 meV in the second, and that gain is counted. One that runs out of steps may have up to 50 meV left. The size correction (after Kumagai and Oba) uses a static permittivity of 14.5.", "Only the nearest neighbours are listed, so longer bonds may be left out.", "The remaining notes are on the crystal's structure and ground state.", "The gap in r²SCAN is typically 20 to 30% too narrow, by our tests."], "caution": "Some of these results are doubtful; see the notes after them.", "structure": {"cell": {"a": 4.466}, "sites": [["Na", "3c", 0, 0.5, 0.5], ["O", "1b", 0.5, 0.5, 0.5], ["Cl", "1a", 0, 0, 0]], "relaxed_in": "r²SCAN", "starting_structure": "a measured one from the Crystallography Open Database"}, "values": {"host_band_gap_eV": 3.58, "stable_charges": [0, -1], "further_charges_may_be_stable": true, "transition_levels": [{"charges": "0/-1", "above_valence_band_eV": 0.68, "below_conduction_band_eV": 2.91}]}, "ground_state": {"method": "r²SCAN", "program": "our DFT code", "energy_above_hull_meV_per_atom": 7, "magnetic_order": "none"}, "notes_on_the_results": {"notes": ["VASP then ran HSE06 on three of the defect's structures and on the perfect cell, with the atoms held. Those are the states that were stable in r²SCAN or might become so, and the hybrid hasn't tested any other charge. The valence-band top is the perfect cell's highest level, moved by r²SCAN's step from its k-point to the true top, and the gap of 3.6 eV is HSE06's by our DFT code.", "As the Fermi level rises through the gap, the defect's charge goes from 0 to −1. (0/−1) lies 0.68 eV above the valence-band top and 2.91 eV below the conduction-band bottom. No positive state was found to be stable in the gap (but no starting structure put a second hole into the first one's distortion).", "Counting from the valence-band top, the study from r²SCAN's energies, in the same gap, has (0/−1) at 1.39 eV. That study's energy at a charge of 0 isn't plain r²SCAN's, whose self-interaction tends to spread a carrier. The trapped hole's energy is taken from its orbital, as calculated in the same structure without that carrier.", "At a charge of −1, it has 12 Na at 3.06 Å, where Cl had 12 Na at 3.16 Å. At a charge of 0, with one unpaired electron and 63% of the atoms' spin on one O, it has 12 Na at 3.00 to 3.24 Å and 1 O at 3.65 Å, where Cl had 12 Na at 3.16 Å.", "With self-interaction taken out, the study in r²SCAN traps a hole 1.39 eV from the valence-band top, at a charge of 0. Methods can differ by half an eV or more on such a carrier, even on one structure.", "At a charge of +1 at least one starting structure didn't settle, or rearranged the whole cell, and is left out.", "HSE06 often makes so wide a gap too narrow, by a few tenths of an eV or, in the widest, by over 2 eV, so levels may lie further from one edge or both than is given, and one just inside the true gap may be missed.", "Another form of this crystal is 3 meV per atom lower, so this one may be unstable to a distortion that this supercell can't hold."]}, "run_times": {"this_property": ["Our DFT code, r²SCAN single point, 2 runs (5 atoms): 3 s (500 k-points) and 4 s (5×5×5 k-mesh) on 4 vCPUs (Intel Xeon).", "Our DFT code, HSE06 single point with band energies (5 atoms, 5×5×5 k-mesh, bands at 2 k-points): 6 s on 16 vCPUs (AMD EPYC).", "Our DFT code, r²SCAN single point with band energies (5 atoms, 256 k-points, bands at 4 k-points): 5 s on 4 vCPUs (Intel Xeon).", "Our DFT code, r²SCAN DFPT Γ-point phonons, permittivity and Born charges with their ground state (5 atoms, 256 k-points, further k-points of its own for the field's response): 31 s on 4 vCPUs (AMD EPYC).", "pydefect, finite-size charge corrections, 16 runs: 2 to 4 s each on 4 vCPUs, summing to 43 s.", "Its runs, timed or not, include those on the perfect crystal, and the semilocal search for the defect's structures."]}}